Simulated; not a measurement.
{"formula": "RbMnBi", "space_group": "P4/nmm", "property": "magnetic ground state among collinear orders", "method": {"name": "r²SCAN+rVV10", "program": "dft", "known_error": "On insulators without a U in our tests, it told rightly whether a magnet has a net moment or is an antiferromagnet in 124 of 135, missed measured ordered moments by 0.4 μB on average, and gave an order to 9 of 22 that really have none. Its competing phases and elements may have used any of our builds. Put on one zero, their energies agreed within 0.13 meV per atom in nine of ten, but about one magnetic run in fifty ended in another state."}, "notes": ["The moments are spins alone, and a site's is that within a sphere whose radius is about 0.4 of its atom's shortest bond.", "The values with spin–orbit coupling rest on a further run, with no atom moved and the spins started along c. All the others leave it out.", "The ground state's two gaps alone don't show whether spin–orbit coupling has inverted the bands.", "Without spin–orbit coupling, the gap in r²SCAN+rVV10 of a compound of Pb, Bi or Po can be far wider than the real one, as it is in PbTe and Bi₂Te₃.", "With spin–orbit coupling a gap in r²SCAN+rVV10 is usually too narrow, unless the bands are inverted, so it needn't be nearer the real one than the gap without."], "caution": "Some of these results are doubtful; see the notes after them.", "values": {"magnetic_order": "antiferromagnetic", "kind_of_order_is_decided_in_this_method": true, "net_moment_μB_per_formula_unit": 0.0, "site_moments_μB": {"Mn": [4.37, -4.37]}, "with_spin_orbit": {"sizes_of_spin_moments_μB": {"Mn": 4.37}}, "without_it_on_the_same_k_points": {"sizes_of_spin_moments_μB": {"Mn": 4.37}}, "list_of_orders": [{"order": "the ground state's order (spins opposed in all of the Mn–Mn pairs at 3.45 Å, none at 4.88 Å and all at 8.55 Å)", "energy_meV_per_magnetic_atom": -207}, {"order": "spins opposed in all of the Mn–Mn pairs at 3.45 Å, none at 4.88 Å and none at 8.55 Å", "energy_meV_per_magnetic_atom": -207}, {"order": "spins opposed in half of the Mn–Mn pairs at 3.45 Å, all at 4.88 Å and all at 8.55 Å", "energy_meV_per_magnetic_atom": -146}, {"order": "spins opposed in half of the Mn–Mn pairs at 3.45 Å, all at 4.88 Å and none at 8.55 Å", "energy_meV_per_magnetic_atom": -146}, {"order": "parallel spins", "energy_meV_per_magnetic_atom": 0}]}, "structure": {"origin_choice": 2, "cell": {"a": 4.796, "c": 8.574}, "sites": [["Rb", "2c", 0.25, 0.25, 0.349], ["Mn", "2a", 0.75, 0.25, 0], ["Bi", "2c", 0.25, 0.25, 0.8129]], "relaxed_in": "r²SCAN+rVV10", "starting_structure": "a calculated one from the Materials Project"}, "measured": ["The measured magnetic order is antiferromagnetic, in a pattern that doubles the cell along c, by neutron diffraction (Schucht et al., Zeitschrift für anorganische und allgemeine Chemie, 1999).", "The measured ordered moment of its Mn atoms is 4.24 μB, at 4.2 K, by neutron diffraction, on a powder (Schucht et al., Zeitschrift für anorganische und allgemeine Chemie, 1999).", "A real order can be non-collinear, or repeat over a longer distance than any of the few arrangements that are calculated.", "An ordered moment that is measured by neutrons includes the orbital part, and in an antiferromagnet is lowered by zero-point fluctuations of the spins, while a calculated one is the spin within a sphere."], "ground_state": {"method": "r²SCAN+rVV10", "program": "dft", "energy_above_hull_meV_per_atom": 0}, "notes_on_the_results": {"notes": ["By their coarse meshes of k-points, the list's energies can be several meV off.", "Spins are opposed in all of the Mn–Mn pairs at 3.39 Å and in none at 4.80 Å.", "This is the lowest state found from eight collinear starts. The list's distances and energies, per Mn, are from rougher runs with fewer k-points, on the structure relaxed from parallel spins. With the two compared states relaxed and with the full k-points, this state lies 221 meV per Mn below parallel spins. The list leaves out further states, from −128 up. In the list, the state at 0 is a metal."]}}